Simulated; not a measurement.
{"step": "AlH(CH3)2* → Al(CH3)2* + H*", "covered_by": "N(CH3)2*, 5 in the cell, or 3.6 a nm²", "face": "Al₃Ta(110)", "about": "Part of a network of reactions for the thermal atomic layer deposition of Al3Ta on itself. The slab was cut from the crystal at rev-vdW-DF2's lattice (a = 3.846, c = 8.550 Å), and is 8.1 Å thick, with its lowest 57% of atoms held and Al outermost. In rev-vdW-DF2 it had the lowest surface energy of 23 endings of 9 low-index faces that aren't polar, each in its smallest cell, at chemical potentials midway between those of the film's equilibria with its two neighbouring solids. In rev-vdW-DF2's tests of this slab with Cl, CO and an adatom, a finer k-mesh than the energies' moved an energy of adsorption by up to 0.01 eV (0.7%), a wider cell (where the site was the same) by 0.01 eV (0.6%), and more held layers by 0.04 eV (2.3%), where the percentages are of those energies' mean size.", "method": "Plane-wave PAW DFT in our DFT code. rev-vdW-DF2 made the structures and vibrations, from starts that learned potentials proposed, and r²SCAN+rVV10, optB88-vdW and RPBE are single points on those structures. optB88-vdW is close kin to rev-vdW-DF2, so their agreement shows little. RPBE has no dispersion, so it binds large fragments too weakly, to the slab and to each other. A star marks what is adsorbed. Energies are electronic, with no zero-point energy unless they say so. PET-MAD ran with D3 dispersion. The slab is Al66Ta18, with its lowest 48 atoms held, in a cell of 1.40 nm² by 25 Å, with a dipole correction. Its k-mesh is 2×2 shifted for structures and 3×3 for energies, which are extrapolated from a Gaussian smearing of 0.2 eV. Each energy had a search for lower electronic states. rev-vdW-DF2's also tested for a magnet, and the other methods have spin only where it found one. In a bond or a structure the slab's atoms are marked (s) and the layer's (l), and z is from the slab's highest atom under the layer alone. Atoms count as bonded within 1.22 times the sum of their covalent radii plus 0.1 Å, and hollows of different stacking aren't told apart. Wavenumbers are with the slab held still, so by the reduced mass the stretch of a bond to one of its atoms is too low, by up to about half where that atom is much the lighter. The layer is held still too, so the stretch of a heavy atom's bond to one of its light atoms can be several times too low. The layer's copies are spectators, and whatever the equation names is added to them. Every structure has that same count, which stay whole on the slab but are arranged anew, and its energy is taken against the layer alone, as its own search arranged it, which needn't be the lowest way. What is added can squeeze the spectators into the rest of a small cell, which can cost more than on a wide face at this coverage. Only a metal atom that is added, bare or in a complex, may bond to spectators, and not if one of its ligands is their like. Any other bond to one counts as another species, and so as another step. Whether such a layer would form, or last at a process's temperature, isn't tested here. Each reactant and product is at its lowest found, in a cell of its own with the whole layer. But AlH(CH3)2* was sought by landing the free molecule, so a lower form may lie behind a barrier. A path may pass through such a form, and the values still count from the given one.", "the_layer_alone_in_rev-vdW-DF2": {"copies_by_their_bonds": {"N to 2 Al": 5}}, "search": "The learned potential PET-MAD began 18 scans and 40 guesses with the bonds half made, tried tops in 64 further arrangements of the spectators, and refined the lowest. DFT tried 3 of its lowest paths, and a lower one may exist. Moves between sites, of the spectators too, are taken to be faster than the step.", "known_errors": ["Against 15 barriers of small molecules on Ru, Rh, Ir and NiAl, derived from measurements (three are those of functionals that match molecular beams, one of them RPBE), the mean absolute error was 0.41 eV (46% of the mean size) in rev-vdW-DF2, 0.50 (55%) in r²SCAN+rVV10, 0.35 (39%) in optB88-vdW and 0.16 (18%) in RPBE. On average rev-vdW-DF2 put the 7 from the gas 0.56 eV (77%) too low, the 5 splittings on the surface 0.29 eV (31%) too low and the 3 recombinations 0.28 eV (22%) too high. In rev-vdW-DF2, 29 differences between them of over 0.2 eV (0.87 on average) were 58% off, and 86% had the right sign. So rev-vdW-DF2 missed our pass mark (0.2 eV and 25%, with differences under 50% off and 85% right in sign). RPBE met it. Trends between faces are barely tested. No measured case had a halogen, a precursor or a large ligand, or was on Mo or a silicide.", "In all 26 whole reactions that were checked against tabulated enthalpies (of metal halides, carbonyls and RuO₄), all four methods put the way from the gaseous precursor to the film too far uphill, by a mean 1.6 to 1.9 eV a molecule (47% to 57% of the mean size). Their spread doesn't show this error, and how it's shared among the steps is unknown.", "That check is of clean faces. Among spectators only two values were checked, water's binding among O on Ru and CO's barrier to burning among O on Rh (with 0.44 of a layer, against the measured 0.5), and the mean absolute error was 0.18 eV (20% of the mean size) in rev-vdW-DF2, 0.33 (37%) in r²SCAN+rVV10, 0.18 (21%) in optB88-vdW and 0.27 (30%) in RPBE. These are too few for a pass.", "A lower arrangement may exist. A fragment that is no step's reactant has seldom had such a start.", "Of 161 random states and tops on covered faces, a search twice as long from another seed found one lower by over 0.1 eV for 29 (18%), by 1.12 eV at most, and only a higher one for 25. It found one for 1 of the 2 that had none.", "In 14 random cases with no spin in the narrower cells, VASP's r²SCAN+rVV10 gave the saddles' heights over their two ends within 0.008 eV of this program's on average (1.0% of their mean size), and 0.04 eV at worst."], "outcome": "The top is a saddle that was converged on DFT's forces, with a negative curvature along its mode. DFT relaxations from its two sides gave the structures before and after it. Those could stop at 0.05 eV/Å, so either may be a shelf and no true minimum.", "top_above_the_reactants_eV": {"covered": {"r²SCAN+rVV10": 0.5, "optB88-vdW": 0.49, "RPBE": 0.46}, "clean": {"rev-vdW-DF2": 0.45, "r²SCAN+rVV10": 0.55, "optB88-vdW": 0.45, "RPBE": 0.45}}, "top_above_the_free_molecule_eV": {"covered": {"r²SCAN+rVV10": -0.83, "optB88-vdW": -0.53, "RPBE": 0.77, "signs": "differ, but only by RPBE's"}, "clean": {"rev-vdW-DF2": -1.25, "r²SCAN+rVV10": -1.41, "optB88-vdW": -1.2}}, "top_above_the_products_eV": {"covered": {"r²SCAN+rVV10": 0.75, "optB88-vdW": 0.74, "RPBE": 0.82}, "clean": {"rev-vdW-DF2": -0.2, "r²SCAN+rVV10": -0.22, "optB88-vdW": -0.19, "RPBE": -0.17}}, "reaction_energy_eV": {"covered": {"rev-vdW-DF2": -0.25, "r²SCAN+rVV10": -0.25, "optB88-vdW": -0.25, "RPBE": -0.36, "range": "0.11 eV, 40% of their mean size (0.00 eV without RPBE)", "signs": "agree"}, "clean": {"rev-vdW-DF2": 0.65, "r²SCAN+rVV10": 0.77, "optB88-vdW": 0.65, "RPBE": 0.62}}, "rise_of_the_top_from_the_clean_face_eV": {"r²SCAN+rVV10": 0.58, "optB88-vdW": 0.67, "RPBE": 1.33, "signs": "agree"}, "entrance": "PET-MAD pressed the molecule through the layer onto the slab and lifted it off in several ways, and DFT relaxed only the highest point of the lowest one or two, with the height of its centre held and springs that keep its bonds from stretching far, which can raise it. A point whose layer then moved by over 0.8 Å is passed over, so the easiest way in may be lower. It lay 3.6 Å from the slab, and at -0.34 eV against the free molecule in rev-vdW-DF2. So no clear barrier over the gas was seen, but the potential may hide one further in.", "rates": {"about": "By transition-state theory, at kT/h over the highest in free energy of the top and the two sides, with no tunnelling, diffusion or count of equivalent paths. Where two fragments meet, a constant is per site, and is to be multiplied by both coverages. The adsorbate's atoms vibrate harmonically on a rigid slab, with imaginary modes and those under 50 cm⁻¹ raised to that, which understates the entropy of what is loosely bound. They leave out the layer's own vibrations and the entropy of its arrangements.", "°C": [200, 300, 400], "forward": {"rev-vdW-DF2_zero_point_change_to_the_top_eV": -0.07, "rev-vdW-DF2_prefactor_over_the_top_at_300_°C_per_s": "1.1e+13", "log10_rate_constant_per_s": {"rev-vdW-DF2": [8.8, 9.6, 10.2], "r²SCAN+rVV10": [8.4, 9.3, 9.9], "optB88-vdW": [8.5, 9.4, 10.0], "RPBE": [8.8, 9.6, 10.2], "range": [0.4, 0.3, 0.3], "range_without_RPBE": [0.4, 0.3, 0.3]}}, "backward": {"rev-vdW-DF2_zero_point_change_to_the_top_eV": -0.05, "rev-vdW-DF2_prefactor_over_the_top_at_300_°C_per_s": "7.7e+12", "log10_rate_constant_per_s": {"rev-vdW-DF2": [5.7, 7.0, 7.9], "r²SCAN+rVV10": [5.3, 6.7, 7.6], "optB88-vdW": [5.5, 6.8, 7.7], "RPBE": [4.6, 6.1, 7.1], "range": [1.1, 0.9, 0.8], "range_without_RPBE": [0.4, 0.3, 0.3]}}, "from_the_gas": {"about": "Of an ideal gas that is trapped at every collision, and then either leaves or takes this step, on 15 sites a nm². It assumes a free way to where the path begins, which may be a ready hole in the layer, so the real chance may be orders of magnitude lower.", "collisions_per_site_and_s_at_10_Pa": [11000.0, 9600.0, 8900.0], "log10_chance_per_collision_if_the_way_in_is_free": {"rev-vdW-DF2": [-0.8, -1.6, -2.2], "r²SCAN+rVV10": [0.0, -0.1, -0.4], "optB88-vdW": [-1.1, -1.9, -2.4], "RPBE": [-14.9, -13.3, -12.2], "range": [14.9, 13.2, 11.8], "range_without_RPBE": [1.1, 1.8, 2.0]}}}, "in_rev-vdW-DF2": {"apart": {"AlH(CH3)2*": "Al to 2 Al and 1 Ta; C to 1 Al; H to 1 Al", "Al(CH3)2*": "Al to 2 Al and 1 Ta; C to 1 Al; Al to a spectator's N", "H*": "H to 1 Al and 1 Ta"}, "along_the_path": {"before": {"eV_against_the_top_on_the_structures_mesh": -0.45, "parting_Al1–H10_Å": 1.81, "bonded": "Al to 2 Al and 1 Ta; C to 1 Al; H to 1 Al"}, "top": {"eV_against_the_top_on_the_structures_mesh": 0.0, "parting_Al1–H10_Å": 2.98, "bonded": "Al to 3 Al and 1 Ta; C to 1 Al; H to 1 Al"}, "after": {"eV_against_the_top_on_the_structures_mesh": 0.0, "parting_Al1–H10_Å": 3.12, "bonded": "Al to 3 Al and 1 Ta; C to 1 Al; H to 2 Al"}}, "at_the_top": {"bonds_to_the_slab_Å": {"Al1–Al(s)": [2.63, 2.83, 3.16], "Al1–Ta(s)": [2.69], "C2–Al(s)": [2.21], "H10–Al(s)": [1.73]}, "own_bonds_Å": {"Al1–C2": 2.24, "Al1–C6": 1.99}, "bader_charge_e": -1.2, "bader_charges_e": {"Al1": 1.16, "C2": -0.85, "C6": -0.67}, "work_function_eV": {"the_layer_alone": 3.1, "with_it": 3.13}, "wavenumbers_cm-1": "204i 105 135 161 175 208 211 252 340 366 383 550 596 608 624 633 686 1162 1191 1319 1381 1391 1411 1424 2900 2931 2965 3003 3006 3014", "to_the_nearest_spectators_Å": ["H9–H(l) 1.94", "H4–H(l) 1.98", "H10–H(l) 2.43"], "structure_Å": "Al1 0.00 0.00 1.35; C2 -0.89 1.89 2.16; H3 0.04 1.88 2.76; H4 -1.01 2.97 1.94; H5 -1.72 1.61 2.82; C6 0.28 -0.64 3.22; H7 0.46 -1.73 3.31; H8 -0.58 -0.38 3.85; H9 1.14 -0.11 3.65; H10 2.57 1.50 1.23; Ta(s) 0.15 -0.41 -1.30; Al(s) -1.25 1.87 -0.02; Al(s) 1.57 1.81 -0.15; Al(s) -1.29 -2.54 -0.02; H(l) 2.65 -1.26 3.22; H(l) -2.62 4.10 1.79; H(l) 2.63 3.89 1.67"}}, "notes": ["Where a top lies below the reactants or the products, the barrier is only the rise to the higher of those.", "In RPBE the reactant lies above the free molecule at this structure, so barriers and rates from that state mean little there."], "run_times": ["a search for a fragment's layers with the learned potential PET-MAD (174 atoms): 5,022 s on 16 vCPUs (AMD EPYC).", "anneals by molecular dynamics, and relaxations with a learned potential, and not DFT (129 atoms): 74 s on one shared H100.", "relaxations with a learned potential, and not DFT (129 atoms): 1 s on one shared H100.", "rev-vdW-DF2 relaxation of a slab in our DFT code, 4 runs (129 atoms): 98 to 174 s each on 16 vCPUs (AMD EPYC).", "rev-vdW-DF2 single point on a slab in our DFT code, with a search for lower electronic states, 3 runs (129 to 139 atoms): 54 to 320 s each on 16 vCPUs (AMD EPYC, Intel Xeon).", "a search for a fragment's poses with the learned potential PET-MAD (94 atoms): 1,021 s on 16 vCPUs (Intel Xeon).", "a search for a step's saddles with the learned potential PET-MAD, 2 runs (94 to 139 atoms): 479 to 1,437 s each on 16 vCPUs (AMD EPYC).", "a search for a fragment's poses among spectators with the learned potential PET-MAD (139 atoms): 1,144 s on 16 vCPUs (AMD EPYC).", "rev-vdW-DF2 search for a saddle and its ends in our DFT code, with the learned potential PET-MAD choosing the steps (139 atoms): 905 s on 16 vCPUs (AMD EPYC).", "r²SCAN+rVV10 single point on a slab in our DFT code, with a search for lower electronic states, 2 runs (129 to 139 atoms): 153 to 218 s each on 16 vCPUs (AMD EPYC).", "optB88-vdW single point on a slab in our DFT code, with a search for lower electronic states, 2 runs (129 to 139 atoms): 59 to 62 s each on 16 vCPUs (AMD EPYC).", "RPBE single point on a slab in our DFT code, with a search for lower electronic states, 2 runs (129 to 139 atoms): 42 to 56 s each on 16 vCPUs (AMD EPYC).", "rev-vdW-DF2 force constants of an adsorbate by finite differences in our DFT code, 2 runs (139 atoms): 532 to 566 s each on 16 vCPUs (AMD EPYC)."]}